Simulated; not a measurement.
{"formula": "Zn2P2S6", "space_group": "C2/m", "property": "point defect", "of": {"defect": "Br on S's site", "site": ["S", "8j", 0.2474, 0.3345, 0.2474]}, "method": {"name": "DD-RSH-CAM supercell at one k-point, with the atoms held where r²SCAN+rVV10 left them after a search in PBEsol, and corrected for its size", "program": "VASP 6.6.1, with our DFT code for the band gap and the permittivities, and pydefect 0.10.1 for the correction", "known_error": "Seventeen donors' levels were 0.19 eV from measured ones on average, but the six deeper than 0.1 eV were 0.4 off and the worst 1.7."}, "notes": ["Charges from +1 to −1 were calculated, in a supercell of 50 atoms whose images lie 10.2 Å apart. There, at one mean-value k-point, away from Γ, VASP relaxed eleven defect structures with PBEsol, and then, with r²SCAN+rVV10, the best at each charge that the defect held. A relaxation stops, often at its first step in the second functional, once it is predicted to gain under 4 meV more in the first or 8 meV in the second, and that gain is counted. One that runs out of steps may have up to 50 meV left. The size correction (after Kumagai and Oba) uses a static permittivity of 5.0 to 18.0 by axis. Of two sites it is on the one that is lowest at a charge of +1, by 0.03 eV in PBEsol. Its other charges were started only there, and on another site its levels may differ.", "Only the nearest neighbours are listed, so longer bonds may be left out.", "The remaining notes are on the crystal's structure and ground state.", "The gap in r²SCAN+rVV10 is typically 20 to 30% too narrow, by our tests."], "caution": "Some of these results are doubtful; see the notes after them.", "values": {"host_band_gap_eV": 3.71, "stable_charges": [1, -1], "transition_levels": [{"charges": "+1/-1", "above_valence_band_eV": 2.12, "below_conduction_band_eV": 1.59}]}, "structure": {"cell": {"a": 5.946, "b": 10.297, "c": 6.758, "beta": 106.93}, "sites": [["Zn", "4g", 0, 0.1674, 0], ["P", "4i", 0.4434, 0, 0.8303], ["S", "4i", 0.2505, 0, 0.2462], ["S", "8j", 0.2474, 0.3345, 0.2474]], "relaxed_in": "r²SCAN+rVV10", "starting_structure": "a calculated one from the Materials Project"}, "ground_state": {"method": "r²SCAN+rVV10", "program": "our DFT code", "energy_above_hull_meV_per_atom": 0, "magnetic_order": "none"}, "notes_on_the_results": {"notes": ["VASP then ran DD-RSH-CAM on three of the defect's structures and on the perfect cell, with the atoms held. Those are the states that were stable in r²SCAN or might become so, and the hybrid hasn't tested any other charge. The valence-band top is the perfect cell's highest level, moved by r²SCAN's step from its k-point to the true top, and the gap of 3.7 eV is DD-RSH-CAM's by our DFT code. DD-RSH-CAM's share of exact exchange falls from 100% at short range to 17% at long range, which is the inverse of the crystal's electronic permittivity, and is half way between at 0.4 Å.", "As the Fermi level rises through the gap, the defect's charge goes from +1 to −1. (+1/−1) lies 2.12 eV above the valence-band top and 1.59 eV below the conduction-band bottom. It takes more than one electron at once (negative U), and there the charge 0 lies 0.13 eV higher.", "Counting from the valence-band top, the study from r²SCAN+rVV10's energies, in HSE06's gap of 3.2 eV, has (+1/−1) at 1.79 eV. That puts (+1/−1) 1.39 eV below HSE06's conduction-band bottom.", "At a charge of +1, it has 1 P at 2.22 Å, where S had 1 P at 2.03 Å, and lies 0.4 Å off the site. At a charge of −1, it has 2 Zn at 2.51 to 2.56 Å and 1 P at 2.88 Å, where S had 1 P at 2.03 Å and 2 Zn at 2.55 Å, and lies 0.7 Å off the site.", "At a charge of −1 at least one starting structure didn't settle, or rearranged the whole cell, and is left out."]}, "run_times": {"this_property": ["Our DFT code, r²SCAN DFPT permittivity and Born charges with their ground state (10 atoms, 84 k-points, further k-points of its own for the field's response): 21 s on 16 vCPUs (AMD EPYC).", "Our DFT code, RPA@r²SCAN dielectric matrix at one q-point with its ground state (10 atoms, 3 k-points, 826 empty bands, 150 eV screening cutoff): 10 s on 16 vCPUs (AMD EPYC).", "Our DFT code, DD-RSH-CAM single point (10 atoms, 48 k-points): 54 s on 16 vCPUs (Intel Xeon).", "Our DFT code, DD-RSH-CAM's screened stand-in single point with band energies (10 atoms, 48 k-points, bands at 6 k-points): 73 s on 16 vCPUs (AMD EPYC).", "Our DFT code, r²SCAN single point, 2 runs (10 atoms): 4 s (48 k-points) and 12 s (192 k-points) on 4 vCPUs.", "Our DFT code, r²SCAN single point with band energies, 3 runs (10 atoms, 48 k-points): from 10 s (bands at 54 k-points) to 14 s (bands at 119 k-points) on 4 vCPUs, summing to 37 s.", "Our DFT code, HSE06 single point with band energies (10 atoms, 48 k-points, bands at 6 k-points): 75 s on 16 vCPUs (AMD EPYC).", "Our DFT code, r²SCAN single point with band energies (10 atoms, 100 k-points, bands at 4 k-points): 10 s on 4 vCPUs (AMD EPYC).", "Our DFT code, r²SCAN DFPT Γ-point phonons, permittivity and Born charges with their ground state (10 atoms, 84 k-points, further k-points of its own for the field's response): 5 s on one H100 GPU.", "pydefect, finite-size charge corrections, 12 runs: 2 to 4 s each on 4 vCPUs (AMD EPYC), summing to 34 s.", "Its runs, timed or not, include those on the perfect crystal, and the semilocal search for the defect's structures."]}}